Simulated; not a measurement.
{"formula": "EuSnF7", "space_group": "P2_1", "property": "dielectric response", "method": {"name": "r²SCAN finite displacements for the vibrations and the Born charges, by forces and Berry phases, and HSE06 perturbation theory for the electronic permittivity, at 0 K, in its magnetic order", "program": "dft", "known_error": "In our tests of this method on magnetic insulators in which HSE06 gave a value, most of them with a U, the electronic permittivity was typically 5% from the measured one (12 crystals, whose mean errors reached 10%), and the static one typically 7% (15, many measured at room temperature, whose mean errors reached 21%)."}, "notes": ["Perturbation theory here doesn't take r²SCAN with spin, so the electronic permittivity is HSE06's, on the same structure. In our tests HSE06's electronic permittivity was 5% below the measured one in MnO, but 20 and 51% above it in two compounds of Eu.", "The indices and the reflectance, at normal incidence, hold well below the gap and above the vibrations, and the polarisability is by Clausius and Mossotti's relation. A single permittivity is a mean over directions, and the single index and the reflectance follow from the mean electronic permittivity. The principal indices are listed lowest first, and the birefringence is their spread.", "Tensors have x along a and y in the plane of a and b, and a Born tensor is that of the atom at its site's listed position, with a row for each direction of the field. An element's sites are numbered in the structure's order.", "The listed frequencies are harmonic, at Γ and transverse, with each degenerate set given once. Stability away from Γ wasn't calculated.", "The static permittivity is for a cell that keeps its shape, so it leaves out any part from a piezoelectric strain.", "The values leave out spin–orbit coupling.", "The remaining notes are on the crystal's structure and ground state.", "A real form can lie above another if it is made at high pressure or temperature. DFT can also misrank two forms, as r²SCAN puts rutile above anatase, and hcp Co above bcc.", "r²SCAN puts Eu's filled 4f levels too high, which narrows the gap of a compound of divalent Eu or closes it, and its volume can be 5% too small. It also binds trivalent Eu too weakly, by about 0.6 eV for each Eu atom beyond its usual error, in our test against measurement.", "Beside the open 4f shell of trivalent Ce, Eu or Yb, the gap in r²SCAN usually opens at the 4f levels, and was 4 to 8 times too narrow in our tests on five oxides.", "With spin–orbit coupling a gap in r²SCAN is usually too narrow, so it needn't be nearer the real one than the gap without.", "r²SCAN can choose the wrong magnetic order, or give one to a crystal that really has none."], "caution": "Some of these results are doubtful; see the notes after them.", "values": {"static_permittivity": 6.65, "electronic_permittivity": 2.13, "ionic_permittivity": 4.52, "refractive_index": 1.46, "principal_refractive_indices": [1.454, 1.459, 1.467], "birefringence": 0.012, "reflectance_below_the_gap": 0.035, "electronic_polarisability_Å3_per_formula_unit": 9.15, "static_permittivity_tensor": [[6.42, 0, -0.51], [0, 6.73, 0], [-0.51, 0, 6.79]], "electronic_permittivity_tensor": [[2.12, 0, 0], [0, 2.13, 0], [0, 0, 2.15]], "born_charges_e": [{"site": "Eu", "mean": 4.06, "tensor": [[3.86, 0.09, 0.04], [0.08, 4.11, 0.1], [-0.02, -0.06, 4.21]]}, {"site": "Sn", "mean": 3.99, "tensor": [[4.06, 0.09, -0.11], [-0.07, 3.95, 0], [-0.06, -0.03, 3.95]]}, {"site": "F1", "mean": -1.1, "tensor": [[-1.27, 0.6, 0.13], [0.66, -1.27, -0.12], [0.18, -0.17, -0.75]]}, {"site": "F2", "mean": -1.24, "tensor": [[-0.81, 0.32, -0.28], [0.39, -1.53, 0.87], [-0.23, 0.67, -1.38]]}, {"site": "F3", "mean": -1.12, "tensor": [[-1.3, -0.63, 0.17], [-0.63, -1.29, 0.12], [0.22, 0.16, -0.76]]}, {"site": "F4", "mean": -1.22, "tensor": [[-0.68, -0.02, -0.02], [0.01, -0.67, 0.03], [0.01, 0.03, -2.3]]}, {"site": "F5", "mean": -1.02, "tensor": [[-0.93, 0.01, 0.41], [0.01, -0.68, -0.01], [0.32, 0.01, -1.46]]}, {"site": "F6", "mean": -1.17, "tensor": [[-1.44, 0.71, -0.15], [0.72, -1.32, 0.15], [-0.19, 0.18, -0.74]]}, {"site": "F7", "mean": -1.19, "tensor": [[-1.5, -0.74, -0.18], [-0.71, -1.3, -0.16], [-0.23, -0.22, -0.76]]}], "infrared_active_frequencies_cm-1": [37, 42, 62, 70, 72, 79, 111, 116, 130, 134, 139, 146, 149, 152, 154, 156, 159, 163, 170, 177, 182, 187, 194, 194, 220, 230, 238, 242, 246, 251, 259, 264, 276, 277, 284, 302, 302, 373, 423, 456, 468, 471, 533, 534, 548, 553, 555, 561, 576, 612, 629], "permittivity_that_each_adds": [0.05, 0.1, 0.0, 0.01, 0.01, 0.02, 0.02, 0.1, 0.15, 0.09, 0.07, 0.08, 0.1, 0.47, 0.35, 0.24, 0.0, 0.36, 0.59, 0.02, 0.28, 0.0, 0.17, 0.01, 0.05, 0.0, 0.11, 0.09, 0.02, 0.02, 0.01, 0.07, 0.0, 0.0, 0.0, 0.01, 0.02, 0.12, 0.11, 0.0, 0.0, 0.0, 0.12, 0.07, 0.1, 0.06, 0.16, 0.01, 0.04, 0.01, 0.0], "other_optical_frequencies_cm-1": [], "highest_polar_longitudinal_frequency_cm-1": 642}, "structure": {"cell": {"a": 6.092, "b": 5.708, "c": 8.239, "beta": 102.32}, "sites": [["Eu", "2a", 0.1575, 0, 0.1887], ["Sn", "2a", 0.3109, -0.0099, 0.7253], ["F", "2a", 0.0567, 0.2078, 0.7111], ["F", "2a", 0.0475, 0.3139, 0.0267], ["F", "2a", 0.1114, 0.7131, 0.7074], ["F", "2a", 0.2634, -0.0009, 0.4822], ["F", "2a", 0.3655, -0.0135, 0.9693], ["F", "2a", 0.4641, 0.7436, 0.2609], ["F", "2a", 0.4403, 0.2684, 0.2692]], "relaxed_in": "r²SCAN", "starting_structure": "a measured one from the Crystallography Open Database"}, "ground_state": {"method": "r²SCAN", "program": "dft", "energy_above_hull_meV_per_atom": 8, "magnetic_order": "ferromagnetic", "kind_of_order_is_decided_in_this_method": false}, "notes_on_the_results": {"notes": ["Of the 4.52 that the ions add to the mean permittivity, 0.59 comes from the vibration at 170 cm⁻¹ (kinetic energy 78% F and 21% Eu) and 0.47 from that at 152 cm⁻¹ (54% Eu, 33% F and 13% Sn). The lowest vibration that adds 0.1 or more is at 116 cm⁻¹ (66% F, 21% Eu and 13% Sn), and adds 0.10. The polar vibrations' mean frequency, weighted by what each adds and taken over inverse squares, is 149 cm⁻¹. That leaves out those under 42 cm⁻¹, which together add only 0.05.", "The lowest optical vibration's kinetic energy is 96% F, and the highest one's 99% F.", "Where the gap without exact exchange is narrow or closed, as it is here, HSE06's electronic permittivity can be far off.", "For comparison, the crystal was relaxed again and calculated wholly in PBEsol, with a U of 8.8 eV on Eu. Its volume there is 0.8% larger. Its gap on the k-mesh is then 4.04 eV. That gives a mean electronic permittivity of 2.31 and a static one of 7.00, with the lowest vibration at 27 cm⁻¹. That relaxation, and any run in PBEsol with phonons or Berry phases, count in this record's times, but not in its values.", "The remaining notes are on the crystal's structure and ground state.", "The crystal lies 8 meV per atom above another structure of this formula, one from the Materials Project in space group P2_1/c.", "Its Eu has a moment of about 6 μB, which marks it as trivalent, or nearly so. The real trivalent ion has no moment in its ground state, since its orbital moment, which is left out here, cancels its spin. r²SCAN also puts its one empty majority-spin 4f level at or just above the Fermi level, which closes any real gap or makes it far too narrow.", "The magnetic order is undecided, since the lowest states are too close to rank with confidence."]}, "run_times": {"this_property": ["r²SCAN finite-difference Γ-point phonons with their ground state (18 atoms, 80 k-points, spin-polarised): 43 min on 16 vCPUs (Intel Xeon).", "r²SCAN single point with Berry-phase polarisation, 55 runs (18 atoms, 210 k-points, spin-polarised): 37 s to 3.2 min each on 16 vCPUs, summing to 86 min.", "HSE06 single point (18 atoms, 36 k-points, spin-polarised): 61 s on 16 vCPUs (AMD EPYC).", "HSE06 DFPT permittivity and Born charges with their ground state (18 atoms, 36 k-points, spin-polarised): 71 min on 32 vCPUs (Intel Xeon).", "PBEsol+U single point, 4 runs (18 atoms, spin-polarised): from 15 s (18 k-points, light settings) to 75 s (36 k-points) on 4 vCPUs (Intel Xeon), summing to 2.6 min.", "PBEsol+U single point (18 atoms, 150 k-points, spin-polarised): 24 s on 16 vCPUs (AMD EPYC).", "PBEsol+U search for the lowest filling of the orbitals, 2 runs (18 atoms, 12 k-points, spin-polarised, light settings): 1.7 to 2.5 min each on 4 vCPUs (Intel Xeon).", "PBEsol+U relaxation (18 atoms, 36 k-points, spin-polarised, 7 steps): 48 s on 16 vCPUs (Intel Xeon).", "PBEsol+U single point with band energies, 2 runs (18 atoms, 150 k-points, spin-polarised): 28 s (bands at 5 k-points) and 79 s (bands at 99 k-points) on 16 vCPUs (Intel Xeon).", "PBEsol+U DFPT Γ-point phonons, permittivity and Born charges with their ground state (18 atoms, 36 k-points, spin-polarised): 57 min on 16 vCPUs (Intel Xeon).", "Together these used 89 vCPU-hours."]}}